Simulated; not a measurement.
{"subject": "ZnSe with Ga on 1.56% of the Zn sites (3.4×10²⁰ cm⁻³)", "series": ["Dopants on 1.56% of the Zn sites of ZnSe (3.4×10²⁰ cm⁻³)", "Ga on Zn in ZnSe"], "host": {"name": "ZnSe", "space_group": "F-43m", "conventional_vectors_ang": {"a": [5.667, 0.0, 0.0], "b": [0.0, 5.667, 0.0], "c": [0.0, 0.0, 5.667]}, "about": "Its lattice was relaxed beforehand in our DFT code, with r²SCAN.", "conduction_edge_at": "Γ", "valence_edge_at": "Γ"}, "cell": {"about": "One neutral dopant in a periodic cell with the undoped lattice, so the dopants form an ordered array, all of them substitutional, with no pairs, clusters or compensating defects. It doesn't show whether so much can be dissolved, or how much of it would be active in a real sample. In particular, one neutral dopant can't form a negative DX centre by taking another's electron.", "formula": "Zn63Se64Ga", "nearest_dopants_apart_ang": 16.0, "vectors_ang": [[0.0, 11.333, 11.333], [11.333, 0.0, 11.333], [11.333, 11.333, 0.0]]}, "structure": {"method": "r²SCAN in VASP 6.6.1 (our patched build), on a k-mesh of 3×3×3, through Γ, with our own optimiser. PBEsol first relaxed 6 starts with no symmetry in a cell of 64 atoms: the dopant on its site, with its neighbours moved out or in, with a bond broken in either of two ways, and shaken. r²SCAN then relaxed the lowest few there, each with the symmetry that it nearly had, and the best once more with no symmetry and a bond stretched. The lowest, and up to three others that might be lower at this concentration, were then relaxed in this cell. A form with less symmetry is taken only if it's lower by about 0.03 eV. In r²SCAN, a dopant whose valence differs from the replaced atom's began with a moment, and unless one is given lost it, or was lower without it. A hybrid's own relaxation, which wasn't run, might trap a carrier that this leaves free.", "site": "Zn site, beside 4 Se", "point_group": "-43m", "keeps_the_site's_symmetry": true, "dopant's_move_ang": 0.0, "bonds_ang": ["Se 2.498", "Se 2.498", "Se 2.498", "Se 2.498"], "the_replaced_atom's_bonds_ang": ["Se 2.454", "Se 2.454", "Se 2.454", "Se 2.454"], "atoms_near_the_dopant_ang": ["Ga 0.000 0.000 0.000", "Se 1.442 -1.442 -1.442", "Se -1.442 -1.442 1.442", "Se 1.442 1.442 1.442", "Se -1.442 1.442 -1.442", "Zn 2.857 2.857 -0.014", "Zn -2.857 -2.857 -0.014", "Zn 2.857 -0.014 2.857", "Zn 0.014 -2.857 2.857", "Zn -2.857 -0.014 -2.857", "Zn 0.014 2.857 -2.857", "Zn -0.014 2.857 2.857", "Zn -2.857 0.014 2.857", "Zn -2.857 2.857 0.014", "Zn -0.014 -2.857 -2.857", "Zn 2.857 0.014 -2.857", "Zn 2.857 -2.857 0.014"]}, "lattice_strain": {"method": "r²SCAN in VASP 6.6.1 (our patched build): the doped cell's stress, less the undoped cell's and corrected for the plane waves' cutoff and the forces left on its atoms, over the host's stiffness. This is the strain that would free the cell, to first order, averaged over the dopant's orientations. It includes the free carriers' own effect. The bands below are at the undoped lattice, and the gap's further change is the undoped host's under this strain, in r²SCAN.", "known_error": "Against measured lattices, for 17 dopants in Si, Ge, diamond, GaAs, GaSb and two oxides, the median error in the strain over the dopants' density was 0.25 Å³, or 9%, with every sign right, which passed our check. In those oxides, Nb's in SrTiO₃ was 1% too large, and Sn's in In₂O₃ 37% too small. It has no layered host.", "mean_linear_strain_percent": 0.14, "linear_strain_over_the_dopants'_density_ang3": 4.07, "gap's_further_change_eV": -0.018}, "bands": {"method": "Each method is a self-consistent run in VASP 6.6.1 (our patched build) on the structure above, with a Gaussian smearing of 0.08 eV and no spin–orbit coupling. Our own script unfolds its orbitals by projecting them on the host's Bloch states. A doped cell's band edge is where most of the weight of the host's edge state has gone, so the dopant's own states may lie in the gap beyond it. Where the dopant splits degenerate states, an edge or valley is the mean of those that fold onto one k-point of the cell. Changes are from the same cell with no dopant, and an edge's own shift is against the mean potential at the cores of the host's atoms beyond the dopant's neighbours. A share on an atom is that of the weight within all the atoms' spheres. Carriers count as free where over half of their orbital (or 35%, if that gives a whole number of them) lies on the host's few states nearest the edge, or nearly all on its nearest dozen, and the edge itself holds some. Two filled orbitals that share one such state evenly count as one. The plane waves reach 430 eV, with the PAW files Ga_d_GW, Se_GW and Zn_GW. The undoped host's Fermi surface for that many carriers comes from fine k-meshes of its primitive cell, in the same method, at 0 K, and gives the rigid bands' values. The unfolded band's shift and slope at one pair of k-points then give the values with the dopant, and those with the same carriers in a uniform background in its place. Those points lie away from the array's Bragg planes, on HSE06's surface for the nearest of 0.5, 1, 2 or 3 carriers in the cell. An ordered array also slows an orbital just by mixing in the host's states that it folds nearby, as a random alloy wouldn't. So the slope is divided by that which the same mixture of up to 14 of the nearest would have in the rigid bands. The Fermi level and the edges keep the array's repulsion between those states, except among nearly level ones, whose mean is taken. The optical mass is ne²/ε₀ωp², with ωp unscreened, so a measured plasma edge lies lower by about √ε∞. It has no enhancement by phonons. None of these functionals has the carriers' dynamical screening, which narrows a real doped crystal's gap, and only the hybrid has part of their exchange. The absorption edge is the lowest vertical transition that the carriers don't block, whether or not it's allowed, with no excitons or band tails. The band that holds no carriers is taken to shift as its edge does. Levels are from the doped cell's valence edge, and their ranges are over the k-points that were run. The dopant's own are the states with over a quarter of their weight on it, within the energies that were looked at. For these levels, an edge that isn't well defined is taken as the undoped cell's, aligned by the potential at the cores, or, in a cell with no free carriers or partly filled band, as its lowest empty level, if that is higher.", "known_error": "The masses missed our check against measured plasma energies: for 10 pairs of host and dopant, HSE06's median error was 32%, and the meta-GGAs' 19 to 34%. In HSE06, Mo in In₂O₃ got no mass, and counts as a miss. P in Ge was within 1%, Sn in In₂O₃ about 10% too light, C in GaAs 45% too heavy, and Nb in SrTiO₃ 65% too light. Two labs' masses for Al in ZnO themselves differ by a factor of 1.8. The rise of the absorption edge, or of the Fermi level over the valence edge, missed our check: for 10 donors in oxides and GaN, HSE06's was always above the measured one, by a median of 0.24 eV, or 82%, and the meta-GGAs' by 0.23 to 0.29 eV. It had the right order in 39 of the 41 pairs of one lab's samples that differ by over 0.05 eV. The gap's narrowing by carriers missed our check: for Si in β-Ga₂O₃ and Zn in GaAs, HSE06 gave only about 12% of that inferred from measurements, and the meta-GGAs about 5%. Which of a dopant's carriers are bound, and its own levels, weren't checked against measurements, and one dopant in a cell can't be a mixture of charge states. Mo on 6.25% of In₂O₃'s In sites has no free electrons here in HSE06, though measured Mo-doped films have 2 to 5×10²⁰ cm⁻³. In our tests on F in ZnO and Al in Si, a cutoff of 620 eV with finer grids moved the meta-GGAs' change of gap, Fermi level and mass by at most 1%. For Al in 54 atoms of Si, a finer k-mesh moved HSE06's by 3%, 1% and under 1%. The array's shape matters. For 147 dopants in two shapes of cell, scaled to one concentration, r²SCAN's change of gap differed by a median of 0.012 eV (28% of it), and for one in ten by over 0.04 eV, or more than its own size. Between two shapes of cell, for 120 donors and acceptors in r²SCAN, the dopant's effect on the Fermi level differed by a median of 0.006 eV (2% of its depth), and for one in ten by over 0.04 eV (9%). Its effect on the mass differed by under 4% of the mass for nine in ten.", "r²SCAN, a meta-GGA": {"k_mesh": "3×3×3, through Γ", "spin": "It was started with a moment, and lost it.", "outcome": "Each dopant gives 1 free electron to the host's conduction band, or 3.4×10²⁰ cm⁻³.", "undoped_gap_eV": 1.85, "gap_change_eV": -0.083, "conduction_edge": {"shift_eV": -0.1, "weight_kept_percent": 90, "on_the_dopant_percent": 7.2, "split_between": [{"shift_eV": -0.1, "weight_percent": 90}, {"shift_eV": 0.559, "weight_percent": 9}]}, "valence_edge": {"shift_eV": -0.017, "weight_kept_percent": 99, "on_the_dopant_percent": 0.1}, "free_electrons": {"undoped_in_a_uniform_background": {"gap_change_eV": -0.008, "fermi_level_above_the_conduction_edge_eV": 0.878, "absorption_edge's_rise_eV": 0.93, "optical_mass_in_electron_masses": 0.299, "unscreened_plasma_energy_eV": 1.26}, "undoped_with_rigid_bands": {"fermi_level_above_the_conduction_edge_eV": 0.876, "absorption_edge's_rise_eV": 0.936, "optical_mass_in_electron_masses": 0.299, "unscreened_plasma_energy_eV": 1.26, "states_at_the_fermi_level_per_eV_cm3": 8.8e+20}, "rigid_bands'_change_with_spin_orbit_coupling": {"fermi_level's_depth_eV": 0.003, "optical_mass_percent": 0}}, "notes": ["We couldn't follow the unfolded band at the sampled k-points, where the dopant mixes strongly with it or another band crosses it, so it's given no Fermi level or mass.", "It may also have a state with a moment, as another method does. Their energies weren't compared."]}, "TASK, a meta-GGA made for band gaps": {"k_mesh": "3×3×3, through Γ", "spin": "It was started with a moment, and the array's moments are all parallel. An edge's level is the two spins' mean.", "outcome": "The dopant mixes so strongly with the host's conduction band that its electrons are neither clearly free nor clearly bound, so they are given no number, Fermi level or mass.", "moment_bohr_magnetons": {"cell": 0.93, "in_the_dopant's_sphere": 0.32, "in_its_neighbours'": 0.24}, "undoped_gap_eV": 2.81, "conduction_edge": {"note": "It isn't well defined, since the dopant spreads its weight over levels that lie well apart.", "split_in_the_majority_spin_between": [{"shift_eV": -0.295, "weight_percent": 53}, {"shift_eV": 0.219, "weight_percent": 46}]}, "valence_edge": {"shift_eV": -0.014, "weight_kept_percent": 100, "on_the_dopant_percent": 0.1, "minority_spin_over_majority_eV": 0.005}, "gap_between_the_cell's_filled_and_empty_bands_at_the_k_points_run_eV": -0.141, "conduction_band_at_the_level_that_one_electron_for_each_dopant_would_reach": {"slope_over_the_undoped_band's": 0.87, "with_only_the_seven_nearest_put_down_to_the_array": 0.84, "with_the_array's_own_slowing": 0.79, "weight_kept_percent": 72, "on_the_dopant_percent": 11.0, "mostly_in_its_shell": "s", "on_the_replaced_atom_when_undoped_percent": 0.7}, "dopant's_own_levels": [{"shell": "s", "lies": "in the conduction band", "spin": "majority", "mean_eV": 2.85, "range_eV": [2.77, 2.91], "filled_percent": 95, "on_the_dopant_percent": 36}, {"shell": "s", "lies": "in the conduction band", "spin": "minority", "mean_eV": 3.6, "range_eV": [3.45, 3.7], "filled_percent": 0, "on_the_dopant_percent": 29}], "energies_looked_at_eV": [-1.0, 5.4], "notes": ["The cell's own gap is negative, as its filled and empty bands overlap."]}, "LAK, a meta-GGA made for gaps and bonding": {"k_mesh": "3×3×3, through Γ", "spin": "It was started with a moment, and the array's moments are all parallel. An edge's level is the two spins' mean.", "outcome": "The dopant mixes so strongly with the host's conduction band that its electrons are neither clearly free nor clearly bound, so they are given no number, Fermi level or mass.", "moment_bohr_magnetons": {"cell": 0.78, "in_the_dopant's_sphere": 0.22, "in_its_neighbours'": 0.22}, "undoped_gap_eV": 2.322, "conduction_edge": {"note": "It isn't well defined, since the dopant spreads its weight over levels that lie well apart.", "split_in_the_majority_spin_between": [{"shift_eV": -0.164, "weight_percent": 76}, {"shift_eV": 0.347, "weight_percent": 24}]}, "valence_edge": {"shift_eV": -0.013, "weight_kept_percent": 99, "on_the_dopant_percent": 0.1, "minority_spin_over_majority_eV": 0.004}, "dopant's_own_levels": [{"shell": "s", "lies": "in the conduction band", "spin": "majority", "mean_eV": 2.62, "range_eV": [2.51, 2.69], "filled_percent": 84, "on_the_dopant_percent": 33}], "energies_looked_at_eV": [-1.2, 4.9]}, "no_result": {"HSE06": "It wasn't run in this cell."}}, "run_times": ["PBEsol relaxation of a doped cell in VASP, 6 runs (64 atoms): 356 to 870 s each on 8 vCPUs (AMD EPYC, Intel Xeon).", "r²SCAN relaxation of a doped cell in VASP, 5 runs (64 to 128 atoms): 1,476 to 17,930 s each on 32 vCPUs (AMD EPYC, Intel Xeon).", "r²SCAN bands of the doped cell in VASP, 2 runs (128 atoms): 2,914 to 5,290 s each on 32 vCPUs (AMD EPYC).", "r²SCAN bands of the undoped cell in VASP (128 atoms): 2,901 s on 32 vCPUs (AMD EPYC).", "r²SCAN bands of the undoped cell with carriers in a uniform background in VASP (128 atoms): 3,116 s on 32 vCPUs (AMD EPYC).", "TASK bands of the doped cell in VASP (128 atoms): 8,403 s on 32 vCPUs (AMD EPYC).", "TASK bands of the undoped cell in VASP (128 atoms): 5,448 s on 32 vCPUs (AMD EPYC).", "LAK bands of the doped cell in VASP (128 atoms): 3,958 s on 32 vCPUs (AMD EPYC).", "LAK bands of the undoped cell in VASP (128 atoms): 2,412 s on 32 vCPUs (AMD EPYC).", "r²SCAN stress of the doped cell in VASP (128 atoms): 8,917 s on 32 vCPUs (AMD EPYC).", "r²SCAN stress of the undoped cell in VASP (128 atoms): 3,725 s on 32 vCPUs (AMD EPYC)."]}